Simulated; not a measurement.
{"formula": "La4SiO8", "space_group": "Pnma", "property": "refractive index and optical absorption", "method": {"name": "r²SCAN by independent particles, moved to HSE06's gap, without excitons, local fields, phonons or spin–orbit coupling", "program": "dft", "known_error": "In our tests on 54 crystals with direct gaps over 1.2 eV, it missed the refractive index measured below the gap by 3% on average, while Abbe numbers were about a quarter too high, and absorption near the edge was often only half the measured."}, "notes": ["r²SCAN misplaces the f levels of La, so the transitions from or to them are unreliable.", "Coordinates of k are in the reciprocal axes of the conventional cell.", "The remaining notes are on the crystal's structure and ground state.", "The gap in r²SCAN is typically 20 to 30% too narrow, by our tests."], "values": {"refractive_index_at_long_wavelengths": 1.92, "electronic_permittivity": 3.69, "refractive_index_at_589_nm": 1.95, "refractive_index_at_589_nm_by_polarisation": {"along a": 1.95, "along b": 1.93, "along c": 1.96}, "birefringence_at_long_wavelengths": 0.028, "birefringence_at_589_nm": 0.03, "abbe_number": 45, "onset_of_direct_absorption_at_1_per_μm_eV": 5.99, "onset_above_band_gap_eV": 0.29, "onset_of_direct_absorption_at_10_per_μm_eV": 6.38, "direct_absorption_at_589_nm_per_μm": 0, "efficiency_of_an_ideal_solar_cell_0.5_μm_thick_by_direct_absorption_percent": 0.0}, "structure": {"cell": {"a": 18.127, "b": 7.642, "c": 5.795}, "sites": [["La", "4c", 0.0095, 0.25, 0.0124], ["La", "4c", 0.2185, 0.25, 0.0275], ["La", "8d", 0.1053, 0.0085, 0.514], ["Si", "4c", 0.3082, 0.25, 0.4927], ["O", "4c", 0.1166, 0.25, 0.2592], ["O", "4c", 0.1246, 0.25, 0.7688], ["O", "4c", 0.3386, 0.25, 0.7605], ["O", "4c", 0.3764, 0.25, 0.3014], ["O", "8d", 0.0043, 0.5148, 0.26], ["O", "8d", 0.2409, 0.5747, 0.9328]], "relaxed_in": "r²SCAN", "starting_structure": "a guess, made by putting other elements into another crystal's structure, and relaxing or resizing it with learned potentials"}, "ground_state": {"method": "r²SCAN", "program": "dft", "energy_above_hull_meV_per_atom": 0, "magnetic_order": "none"}, "notes_on_the_results": {"notes": ["Every transition is moved up by 1.15 eV, which makes the least direct gap 5.70 eV, as in HSE06. That is also its band gap.", "The transition across r²SCAN's least direct gap, at a point near k = (0, 0.33, 0), is forbidden or nearly so: its Kane energy 2|p|²/m is under 0.01 eV. The first transition at that point whose mean Kane energy is 1 eV or more lies 1.20 eV higher.", "Some polarisation reaches 1 per μm at 5.92 eV, and at 6.06 eV all of them do, a spread of 0.14 eV. By axis, it is first reached at 6.06 eV along a, 5.92 eV along b and 6.00 eV along c.", "Up to 13 eV, the mean ε₂, smoothed, has a peak of 5.5 at 10.8 eV.", "The onsets share the error of HSE06's gap. In our tests on crystals other than halides to which it gave 4 to 6 eV, HSE06 missed 14 measured band gaps by 0.4 eV on average, nearly always too narrow, and 28 edges of absorption by as much, either way."]}, "run_times": {"this_property": ["HSE06 single point with band energies (52 atoms, 8 k-points, bands at 6 k-points): 44 s on 32 vCPUs (AMD EPYC).", "r²SCAN single point with independent-particle optics, 2 runs (52 atoms, 24 k-points): 45 s (1 k-point for the optics, 294 empty bands) and 19 min (358 empty bands) on 16 vCPUs (AMD EPYC).", "Together these used 5.6 vCPU-hours."]}}